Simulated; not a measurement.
{"formula": "LiYF4", "space_group": "I4_1/a", "property": "elastic stiffness", "method": {"name": "r²SCAN, from the stresses under strains of about 1% with the atoms relaxed, at 0 K", "program": "dft", "known_error": "In our tests of r²SCAN on semiconductors and insulators without moments, the bulk modulus was typically 6% from the measured one (167 crystals), and the shear modulus 4%, mostly too high (57)."}, "notes": ["The constants are the independent ones, in Voigt's notation, with x along a and y in the plane of a and b.", "The first three moduli are a polycrystal's, as Hill's means of Reuss's and Voigt's bounds, and they give the sound speeds and the Debye temperature. The hydrostatic bulk modulus is a single crystal's, in the limit of zero pressure. The minimum conductivity is Cahill's estimate of what vibrations alone would carry in the same solid fully disordered, at high temperature, and isn't the crystal's.", "An elastically stable crystal can still have unstable vibrations.", "The remaining notes are on the crystal's structure and ground state.", "The gap of a halide in r²SCAN is typically 25 to 35% too narrow, by our tests."], "caution": "The crystal's structure or ground state is in some doubt; see the notes after the results.", "values": {"bulk_modulus_GPa": 87.4, "shear_modulus_GPa": 33.7, "young_modulus_GPa": 89.6, "poisson_ratio": 0.33, "elastically_stable": true, "elastic_constants_GPa": {"C11": 126, "C12": 57.2, "C13": 64.8, "C33": 171, "C44": 40.7, "C66": 23.4, "C16": 12.9}, "density_g_per_cm3": 4.0, "hydrostatic_bulk_modulus_GPa": 86.2, "bulk_modulus_bounds_GPa": [86.2, 88.5], "shear_modulus_bounds_GPa": [30.7, 36.7], "universal_anisotropy_index": 1.0, "bulk_over_shear_modulus": 2.59, "young_moduli_along_x_y_z_GPa": [77.6, 77.6, 125], "linear_compressibilities_along_x_y_z_per_TPa": [4.63, 4.63, 2.33], "longitudinal_sound_speed_km_per_s": 5.75, "transverse_sound_speed_km_per_s": 2.9, "mean_sound_speed_km_per_s": 3.26, "debye_temperature_K": 425, "minimum_lattice_thermal_conductivity_W_per_m_K": 1.2}, "measured": ["The measured bulk modulus is 81 GPa, from the elastic constants (assessed by Minisini et al., arXiv:cond-mat/0505300, 2005).", "The measured isotropic Poisson's ratio is 0.31, by Voigt's average, from the elastic constants (assessed by Minisini et al., arXiv:cond-mat/0505300, 2005).", "The measured elastic constants are C₁₁ = 121 GPa, C₁₂ = 60.9 GPa, C₁₃ = 52.6 GPa, C₃₃ = 156 GPa, C₄₄ = 40.6 GPa and C₆₆ = 17.7 GPa (quoted by Minisini et al., arXiv:cond-mat/0505300, 2005).", "Crystals usually soften as they warm, so a modulus that is measured at room temperature tends to lie below the true one at 0 K.", "Measured: C11 121 GPa (single crystal).", "Measured: C11 121 GPa (tetragonal, single crystal, 298 K).", "Measured: C11 121 GPa (ultrasonic).", "Measured: C12 60.9 GPa (ultrasonic).", "Measured: C12 60.9 GPa (single crystal).", "Measured: C12 60.9 GPa (tetragonal, single crystal, 298 K).", "Measured: C13 52.6 GPa (tetragonal, single crystal, 298 K).", "Measured: C13 52.6 GPa (ultrasonic).", "Measured: C13 52.6 GPa (single crystal).", "Measured: C33 156 GPa (ultrasonic).", "Measured: C33 156 GPa (single crystal).", "Measured: C44 40.9 GPa (single crystal).", "Measured: C66 17.7 GPa (single crystal).", "Measured: C66 17.7 GPa (tetragonal, single crystal, 298 K).", "Measured: Poisson's ratio 0.33 (tetragonal).", "Measured: Poisson's ratio 0.32.", "Measured: Young's modulus 75 GPa (tetragonal, single crystal, 300 K).", "Measured: Young's modulus 92 GPa (Voigt average of ultrasonic elastic constants).", "Measured: bulk modulus 81 GPa (Voigt average of ultrasonic elastic constants).", "Measured: bulk modulus 81 GPa.", "Measured: density 3.99 g/cm³ (scheelite, 300 K).", "Measured: density 3.99 g/cm³ (tetragonal, single crystal, undoped).", "Measured: density 3.968 g/cm³.", "Measured: shear modulus 32 GPa."], "structure": {"origin_choice": 2, "cell": {"a": 5.158, "c": 10.73}, "sites": [["Li", "4a", 0, 0.25, 0.125], ["Y", "4b", 0, 0.25, 0.625], ["F", "16f", 0.1638, 0.0305, 0.794]], "relaxed_in": "r²SCAN", "starting_structure": "a measured one from the Crystallography Open Database"}, "ground_state": {"method": "r²SCAN", "program": "dft", "energy_above_hull_meV_per_atom": 0, "magnetic_order": "none"}, "notes_on_the_results": {"notes": ["The remaining notes are on the crystal's structure and ground state.", "Learned potentials relaxed some other structures of this formula and put them higher, and DFT didn't calculate them, so one may still be lower."]}, "run_times": {"this_property": ["r²SCAN relaxation in a fixed cell for the elastic constants, 5 runs (12 atoms, 128 k-points): from 4 s (1 step) to 30 s (4 steps) on 4 vCPUs, summing to 1.7 min."]}}